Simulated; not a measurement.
{"formula": "Sn2P2Se6", "space_group": "P2_1/c", "property": "the band gap as a Kohn–Sham gap plus an explicit derivative discontinuity", "method": {"name": "the GLLB-SC potential, starting from the crystal as relaxed in r²SCAN+rVV10", "program": "GPAW 26.7.0", "run_in": "GLLB-SC", "in_general": "Kuisma and colleagues' potential (2010) models exact exchange, and jumps when an electron is added. It runs self-consistently on the ground state's structure, in any antiferromagnetic order, without spin–orbit coupling. Against measured gaps (Tran and Blaha's list, 2017), at measured cells, ours err by 0.35 eV without bias for 29 common s–p semiconductors. They average 0.8 eV too high for 19 wide-gap insulators, and 0.9 too low for four copper(I) compounds. GPAW gives the levels and the discontinuity, and our own scripts find the band edges. Any check in JDFTx uses pseudopotentials from an atomic solver of our own, since it can't read GPAW's files."}, "values": {"band_gap_in_GLLB-SC_in_eV": 2.03, "excess_of_the_least_direct_gap_over_the_band_gap_in_GLLB-SC_in_eV": 0.14}, "structure": {"cell": {"a": 6.852, "b": 7.673, "c": 11.909, "beta": 124.36}, "sites": [["Sn", "4e", 0.2482, 0.128, 0.2891], ["P", "4e", 0.1224, 0.6062, 0.0673], ["Se", "4e", 0.1048, 0.1881, 0.9412], ["Se", "4e", 0.2912, 0.6985, 0.9646], ["Se", "4e", 0.3783, 0.0065, 0.7669]], "relaxed_in": "r²SCAN+rVV10", "starting_structure": "a measured one from the Crystallography Open Database"}, "notes_on_the_results": {"notes": ["Band gap in GLLB-SC, by GPAW, on the structure that r²SCAN+rVV10 gave: 2.03 eV, indirect, from a point near k = (0, 0.3, 0) to a point near k = (0.42, 0.01, −0.77). The least direct gap is 2.17 eV, at a point near k = (0.44, 0, −0.74). Here k is in the reciprocal axes of the conventional cell.", "The Kohn–Sham levels lie 1.41 eV apart, and the derivative discontinuity raises the empty ones by 0.63 eV.", "Band gap in r²SCAN+rVV10 itself, by our DFT code in the ground state: 1.36 eV, indirect, from a point near k = (0, 0.3, 0) to a point near k = (0.42, 0.03, −0.76)."]}, "run_times": {"this_calculation": ["GPAW, GLLB-SC ground state and band-edge search (20 atoms, 24 k-points): 30 min on 16 vCPUs (Intel Xeon)."]}}